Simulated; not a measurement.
{"film": "Rh", "face": "Rh(111)", "precursor": "Rh(hfac)(CO)2", "co_reactants": ["CH3OH"], "abbreviations": {"Hhfac": "hexafluoroacetylacetone (enol), C5H2O2F6", "hfac": "hexafluoroacetylacetonate, C5HO2F6"}, "about": "A calculated cycle of thermal atomic layer deposition (ALD), in growth on one face of the film itself, so it says nothing of nucleation on another material. Its values are calculated, and use a measurement only where they say so. The precursor and the process may never have been tried, and volatility wasn't calculated. * marks an adsorbed species, (g) a gas and (s) a solid. Formulas show which atoms are joined, and no multiple bonds.", "caveat": "In rev-vdW-DF2's tests of this slab with Cl, CO and an adatom, a finer k-mesh than the energies' moved an energy of adsorption by up to 0.01 eV (0.6%), a wider cell (where the site was the same) by 0.04 eV (2.1%), and more held layers by 0.06 eV (3.0%), where the percentages are of those energies' mean size. The clean slab has no moment in rev-vdW-DF2, but r²SCAN+rVV10 has a magnetic state that is 3 meV an atom lower, which isn't used.", "series": ["Thermal ALD on Rh(111) with CH3OH, in which the metal's precursor changes", "Thermal ALD on Rh(111) from Rh(hfac)(CO)2, in which the co-reactant changes", "Thermal ALD from Rh(hfac)(CO)2 and CH3OH, in which the film or its face changes"], "conditions": "Rh(hfac)(CO)2 at 10 Pa for 2 s, then CH3OH at 100 Pa for 10 s, each followed by 5 s in vacuum.", "method": {"slab": "The slab was cut from the crystal at rev-vdW-DF2's lattice (a = 3.811 Å), and is 6.6 Å thick, with its lowest 50% of atoms held.", "dft": "Plane-wave PAW DFT in our DFT code. Each adsorbed fragment and each step was calculated alone on a slab about 11 to 14 Å wide. Learned potentials proposed poses and paths, and rev-vdW-DF2 gave the structures and the adsorbates' harmonic vibrations. r²SCAN+rVV10, optB88-vdW and RPBE are single points on those. optB88-vdW is close kin to rev-vdW-DF2, so their agreement shows little. RPBE has no dispersion, and can leave a molecule unbound on those structures, which acts as a false barrier to its landing, so its kinetics means little for bulky precursors.", "network": "The steps were listed by rule: the loss of each ligand, the scissions of small fragments, chosen transfers of H and of ligands, and the ways to volatile products. A step outside that list may be faster. A metal complex or silane that any of our cycles doses is taken only in the pose in which it lands, even where a step makes it on the face. Some have a form that is lower by 0.2 to about 2 eV, so such a step can be far too slow. A larger ligand breaks down only by the one or two routes that a rough search with the learned potential PET-MAD found easiest, and takes H in one order. That choice matters: for one Ru precursor, adding other cycles' carbon fragments cut the growth 7 to 600 times, and the precursor's own deposition thousands of times.", "rates": "Harmonic transition-state theory, on the adsorbates' own modes less a saddle's lowest, with those under 50 cm⁻¹ raised to that, and ideal gases with their full entropy. There's no tunnelling, and equivalent paths count once. Diffusion and a molecule's landing in its adsorbed state are assumed to have no barrier. An atom joins or leaves a solid, with no barrier, as a bare adatom. On a flat face a lone one usually lies well above the solid, so the last ligand may leave more easily at a real step or island. A metal atom can also do so with one of the face's O, as at a kink, and in a further run with one halogen. Either can give etching, which may or may not be real. Where DFT's layers of a compound film's own elements, or of Al or Zn, gather into islands, atoms also pass straight between those and the solids, which can speed etching as well as growth, though a step's values are a lone adatom's. Other atoms first have to leave theirs.", "simulation": "Our own mean-field rate equations, with 15 sites a nm² and nothing fitted to measurements, ran from the clean face for up to 100 cycles. Residues can go on building up for thousands, so even a growth that isn't marked as still changing may later fall, or stop. By-products never return, one with a metal, Si or B but no C or H leaves no faster than its vapour pressure in that functional allows (where it isn't also a reactant, and the calculated solids and 100 Pa of O2 can make it up; RPBE's is often many powers of ten above the others', and can give false etching), and the face keeps its structure. In a cycle, residues stay on top and block the face, and a solid that their chemical potentials favour is only noted. The precursor was also run by itself, on the steps that all its cycles on this face share, and once more with its metal's carbides, nitrides, oxides and phosphides free to grow and one atomic layer of the film within reach. Any carbon of its own can also become graphite, with no barrier, in a third such run, and in no other. In those three its own O, and its N except on a nitride, are crowded as its other fragments are. No other solid has a surface of its own, so the model can miss the growth of an oxide that ends a real window. The cycles ended sooner only where they repeated exactly, or were very slow to integrate. Any others are marked as still changing if their deposit varied by over 5% plus 0.005 atoms a nm² in the last 30, unless they swing. A swing's mean can depend on the time steps. Bare foreign adatoms that are under 1e-20 a site name no solid, unless the face also holds islands of them, or bare carbon chains.", "crowding": "A fragment's binding weakens as in DFT's layers of it, or of one with the same two or more atoms other than H, and steeply beyond the densest, which a small cell can make too sharp for a large ligand. Any other, and NH3, is raised by the layer's spreading pressure times its van der Waals footprint, and if it's volatile by at most its binding. Any attraction in DFT's layers is left out, unless single atoms gather into islands. A gas with a calculated vapour pressure counts as volatile above 1e-4 Pa, a sharp switch that can itself start or stop the growth. Only this cycle's own layers lend their curves, so another cycle on this face may crowd the same fragment differently. A molecule that may lie on top of the layer takes almost no room, so one that evaporates slowly can pile up past a layer. A metal complex's saddle is raised as its reactants are, and any other by the mean of its two sides. There are no hydrogen bonds between unlike species, so NH3 and H2O are hindered too much. In 5678 of our rev-vdW-DF2 calculations of a fragment or a saddle in a layer of another, made after this rule was chosen, the mean rise was 0.52 eV, and 0.80 eV by this rule, whose mean error was 0.50 eV (77% of the rises' mean size). 40% of those layers were of O, CO, Cl or F, and 75% on pure metals. A full layer can jam, since a step's products need their whole size in it, which can give a false lack of growth. Growth can be very sensitive to those sizes: making one residue 7% smaller cut one cycle's a hundredfold, and giving fragments that differ only in H their own sizes, in place of one, moved some onsets by over 200 K, in several functionals alike. The model also assumes that H crowds only H, that bare metal atoms crowd only each other, that a co-reactant's own O, N, halogen, Si, B, Al or Zn species crowd only each other (but for O beside a halide or oxide precursor), and that all the rest crowd each other. In DFT's layers those groups do crowd each other. The assumption stands in for a real layer's defects and for reactions on top of it, so the groups' amounts can add up to more than a real face holds. One further run has a single group. Where a layer was calculated in two cells, and its lone fragment binds more strongly in the wider one than in the narrower, that gain is left out, as is any smaller repulsion."}, "checks_against_measurements": ["This model missed our pass mark against published processes (70% of each outcome right, and temperatures within 50 K, better than guessing their median and 75% in order). So did an earlier version, whose cases guided its changes. It ran at its own doses, on flat faces, and is fitted to no case, but wasn't built blind to any. Growth counted, self-limited or not, at any temperature that the paper tried, unless one foreign solid stayed favoured. The figures are rev-vdW-DF2's. Its new cases are too few for a pass. Of 6 processes that grew the metal, it grew it in 3, but all of those are just old cases with one more dose. In 6 that grew an oxide or a nitride, it grew no metal, but nothing else either. For 7 precursors, its temperatures of decomposition were a mean 219 K from the published ones (42% of the absolute temperature; +162 K with its sign), or 120 K (23%; +40 K) if their carbon can become graphite, against 85 K for guessing their median. Many of the published ones are only upper bounds, and one is disputed. On the old cases, which are no test of the changes, it grew the metal in 19 of the 24 that did (RPBE in 4, and rev-vdW-DF2 in 2 if every adsorbate crowds every other), and wrongly in 3 of the 11 that didn't. It was off by 78 K (16%; +58 K) in 18 lowest reported temperatures of growth, against 47 K for guessing, and by 267 K (50%; +255 K) in 8 of decomposition, or 126 K (24%; +37 K) with graphite, against 86 K. Temperatures outside 50 to 650 °C count as those ends, and without graphite 9 of the 15 precursors didn't decompose below 650 °C. Most of the processes that grew the metal burn the ligands of Ru, Rh or Ir, and none confirms the model's growth from a chloride, or of a silicide or an aluminide.", "Against the tabulated enthalpies of 26 whole reactions of 12 precursors (halides, carbonyls and RuO₄), for each molecule of precursor, the mean absolute error was 1.57 eV (47% of the mean size) in rev-vdW-DF2, 1.59 (47%) in r²SCAN+rVV10, 1.94 (57%) in optB88-vdW and 1.76 (52%) in RPBE. Every one was too far uphill in every method, so the methods' spread doesn't show this error. VASP repeated three of them in all but RPBE, and was a further 0.05 to 0.36 eV uphill (2% to 13% of the error). In rev-vdW-DF2, 93 differences between them of over 0.3 eV (5.1 on average) were 15% off, and 95% had the right sign. So rev-vdW-DF2 missed our pass mark (0.5 eV and 15%). For 3 that burn two precursors' ligands, the mean absolute error was 5.53 eV (8.9% of the mean size) in rev-vdW-DF2, 4.46 (7.1%) in r²SCAN+rVV10, 5.67 (9.1%) in optB88-vdW and 4.88 (7.8%) in RPBE. So rev-vdW-DF2 missed our pass mark (the same).", "Against 15 barriers of small molecules on Ru, Rh, Ir and NiAl, derived from measurements (three are those of functionals that match molecular beams, one of them RPBE), the mean absolute error was 0.41 eV (46% of the mean size) in rev-vdW-DF2, 0.50 (55%) in r²SCAN+rVV10, 0.35 (39%) in optB88-vdW and 0.16 (18%) in RPBE. On average rev-vdW-DF2 put the 7 from the gas 0.56 eV (77%) too low, the 5 splittings on the surface 0.29 eV (31%) too low and the 3 recombinations 0.28 eV (22%) too high. In rev-vdW-DF2, 29 differences between them of over 0.2 eV (0.87 on average) were 58% off, and 86% had the right sign. So rev-vdW-DF2 missed our pass mark (0.2 eV and 25%, with differences under 50% off and 85% right in sign). RPBE met it. Trends between faces are barely tested. No measured case had a halogen, a precursor or a large ligand, or was on Mo or a silicide.", "Against 9 binding energies of H, O and small molecules on Ru, Rh and Ir, derived from measurements, the mean absolute error was 0.33 eV (29% of the mean size) in rev-vdW-DF2, 0.49 (43%) in r²SCAN+rVV10, 0.33 (29%) in optB88-vdW and 0.29 (25%) in RPBE. In rev-vdW-DF2, all of them were too strong. RPBE's error is mostly that of NH₃ and two alkanes, which it binds too weakly or not at all. In rev-vdW-DF2, 7 differences between them of over 0.2 eV (0.61 on average) were 25% off, and 100% had the right sign. So rev-vdW-DF2 missed our pass mark (0.2 eV and 25%, with differences under 50% off and 85% right in sign). Trends between faces are barely tested. No measured case had a halogen, a precursor or a large ligand, or was on Mo or a compound."], "this_network": {"fragments": 57, "steps": {"with a saddle": 84, "with no saddle on their lowest proposed path": 1, "with an estimated top": 1, "dropped, since a fragment of theirs falls apart by itself": 1}, "layers": 12}, "how_steps_are_given": "Each functional's list is the reaction energy and the barrier (electronic, in eV), and log10 of the rate constant per second at 200, 300 and 400 °C. All are for the bare face, and count from reactants that lie apart, so crowding changes them. A rate is the constant times each reactant's coverage, and a landing's is for one site at its dose's pressure. The bonds and the prefactor are rev-vdW-DF2's, and the prefactor goes with the electronic barrier at 300 °C. The lists of fastest steps rank only scissions, chosen transfers and desorption, and not additions or most other reverse steps, which may be faster.", "cycle": {"simulation": "rev-vdW-DF2's at 550 °C", "outcome": "self-limited growth, with solid C favoured", "its last cycle's balance for each Rh atom, to two figures, without traces but with side reactions, which an endless supply of gas can make huge": "Rh(hfac)(CO)2(g) + 17 CH3OH(g) → Rh(s) + 0.099 CF3CHO(g) + 5.4 HCHO(g) + 1.4 C2H2(g) + 16 CO(g) + 25 H2(g) + 5.7 HF(g)", "route": "One closed route along that cycle's net flows, for one unit of Rh. Others run beside it, so its net reaction needn't be the balance.", "net": {"reaction": "Rh(hfac)(CO)2(g) + 2 CH3OH(g) → Rh(s) + 3/2 C2H2(g) + 6 CO(g) + 6 HF(g)", "electronic energy, and free energy at 200, 300 and 400 °C with each gas at 1 bar, in eV": {"rev-vdW-DF2": [6.83, -1.57, -3.14, -4.72], "r²SCAN+rVV10": [7.82, -0.58, -2.15, -3.73], "optB88-vdW": [6.56, -1.84, -3.41, -4.99], "RPBE": [5.0, -3.39, -4.97, -6.54]}, "agreement": "The functionals agree on the sign at 300 °C, where they differ by up to 2.82 eV, or 83% of its mean size.", "by_other_methods": {"about": "Enthalpy at 298 K, partly from measurement. The gases and the solid's free atoms are in each method, in Gaussians, with rev-vdW-DF2's vibrations. The atoms condense by their elements' measured enthalpies of sublimation (CRC Handbook, 2000), and a compound forms from its elements in rev-vdW-DF2. It has no spin–orbit coupling, whose lowering of a heavy atom would put deposition further downhill. No rate or simulation uses it. Against the tabulated enthalpies of 12 reductions of gaseous halides and oxides by H₂, the mean absolute error was 0.46 eV (20% of the mean size) in ωB97M-V, 0.55 (23%) in ωB97M(2) and 0.35 (15%) in CCSD(T). So ωB97M-V missed our pass mark (0.5 eV and 15%). On the 26 reactions by which the slabs' methods were checked, the mean absolute error was 0.72 eV (21% of the mean size) in ωB97M-V, 0.85 (25%) in ωB97M(2) and 0.32 (9.4%) in CCSD(T). On the 3 that burn ligands, the mean absolute error was 1.68 eV (2.7% of the mean size) in ωB97M-V, 1.68 (2.7%) in ωB97M(2) and 0.32 (2.1%) in CCSD(T) (on the 1 that gave a value). No scored case had Rh or Ir.", "enthalpy_at_25_°C_eV": {"CCSD(T)": 3.12, "ωB97M-V": 3.58, "ωB97M(2)": 3.75}}}, "doses": [{"dose": "Rh(hfac)(CO)2", "sum": "Rh(hfac)(CO)2(g) + 2 C* → Rh(s) + 4 CO(g) + HF(g) + 5 CF*", "steps": [{"step": "Rh(hfac)(CO)2(g) → Rh(hfac)(CO)2*", "rev-vdW-DF2": [-3.38, 0.0, 3.6, 3.6, 3.5], "r²SCAN+rVV10": [-4.25, 0.0, 3.6, 3.6, 3.5], "optB88-vdW": [-3.41, 0.0, 3.6, 3.6, 3.5], "RPBE": [-0.41, 0.0, 1.5, 0.8, 0.3]}, {"step": "Rh(hfac)(CO)2* → Rh(hfac)(CO)* + CO*", "rev-vdW-DF2": [0.09, 0.4, 9.3, 10.0, 10.6], "r²SCAN+rVV10": [0.2, 0.44, 8.9, 9.7, 10.3], "optB88-vdW": [0.09, 0.38, 9.5, 10.2, 10.7], "RPBE": [-0.15, 0.27, 10.7, 11.2, 11.6], "bonds_at_the_saddle": "Rh–C 2.93 Å", "log10_prefactor": 13.5}, {"step": "Rh(hfac)(CO)* → Rh(hfac)* + CO*", "rev-vdW-DF2": [0.26, 0.46, 7.9, 8.7, 9.3], "r²SCAN+rVV10": [0.28, 0.48, 7.7, 8.6, 9.2], "optB88-vdW": [0.31, 0.51, 7.4, 8.3, 8.9], "RPBE": [0.29, 0.56, 6.8, 7.8, 8.5], "bonds_at_the_saddle": "Rh–O 2.78 Å", "log10_prefactor": 12.8}, {"step": "Rh(hfac)* → Rh* + hfac*", "rev-vdW-DF2": [0.09, 0.37, 8.2, 8.9, 9.4], "r²SCAN+rVV10": [0.03, 0.32, 8.7, 9.3, 9.7], "optB88-vdW": [0.15, 0.41, 7.7, 8.5, 9.0], "RPBE": [0.21, 0.54, 6.4, 7.4, 8.1], "bonds_at_the_saddle": "Rh–O 2.72 Å", "log10_prefactor": 12.1}, {"step": "hfac* → CF3C(O)CC(CF3)O* + H*", "rev-vdW-DF2": [0.19, 0.84, 6.0, 7.4, 8.3], "r²SCAN+rVV10": [0.27, 0.91, 5.3, 6.8, 7.8], "optB88-vdW": [0.23, 0.94, 5.0, 6.5, 7.6], "RPBE": [-0.14, 0.83, 6.2, 7.5, 8.4], "bonds_at_the_saddle": "C–H 1.66 Å", "log10_prefactor": 14.8}, {"step": "CF3C(O)CC(CF3)O* → CC(CF3)O* + CF3CO*", "rev-vdW-DF2": [-0.26, 0.64, 6.4, 7.5, 8.3], "r²SCAN+rVV10": [-0.39, 0.61, 6.8, 7.8, 8.5], "optB88-vdW": [-0.15, 0.74, 5.4, 6.7, 7.6], "RPBE": [-0.13, 0.85, 4.2, 5.6, 6.7], "bonds_at_the_saddle": "C–C 1.95 Å", "log10_prefactor": 13.1}, {"step": "CC(CF3)O* → CF3CO* + C*", "rev-vdW-DF2": [-0.1, 0.69, 6.0, 7.2, 8.1], "r²SCAN+rVV10": [-0.23, 0.67, 6.2, 7.4, 8.2], "optB88-vdW": [-0.08, 0.71, 5.8, 7.0, 7.9], "RPBE": [0.02, 0.7, 5.9, 7.1, 8.0], "bonds_at_the_saddle": "C–C 2.03 Å", "log10_prefactor": 13.3}, {"step": "CF3CO* → CF3* + CO*", "times": "2", "rev-vdW-DF2": [-0.88, 1.38, -0.8, 1.7, 3.5], "r²SCAN+rVV10": [-0.92, 1.41, -1.0, 1.5, 3.3], "optB88-vdW": [-0.89, 1.4, -0.9, 1.6, 3.4], "RPBE": [-0.99, 1.37, -0.7, 1.8, 3.6], "bonds_at_the_saddle": "C–C 2.02 Å", "log10_prefactor": 13.9}, {"step": "CF3* → CF2* + F*", "times": "2", "rev-vdW-DF2": [-0.09, 0.35, 9.2, 9.8, 10.3], "r²SCAN+rVV10": [-0.21, 0.34, 9.3, 9.9, 10.3], "optB88-vdW": [-0.09, 0.34, 9.3, 9.9, 10.4], "RPBE": [0.11, 0.45, 8.1, 8.9, 9.5], "bonds_at_the_saddle": "C–F 1.94 Å", "log10_prefactor": 12.9}, {"step": "CF2* → CF* + F*", "times": "2", "rev-vdW-DF2": [-0.68, 0.38, 9.0, 9.7, 10.2], "r²SCAN+rVV10": [-0.83, 0.38, 9.0, 9.7, 10.2], "optB88-vdW": [-0.67, 0.36, 9.2, 9.8, 10.3], "RPBE": [-0.57, 0.43, 8.5, 9.2, 9.8], "bonds_at_the_saddle": "F–C 1.85 Å", "log10_prefactor": 13.0}, {"step": "CO* → CO(g)", "times": "4", "rev-vdW-DF2": [2.1, 2.1, -5.7, -1.9, 0.7], "r²SCAN+rVV10": [2.3, 2.3, -7.8, -3.7, -0.8], "optB88-vdW": [2.0, 2.0, -4.6, -1.0, 1.5], "RPBE": [1.58, 1.58, -0.2, 2.7, 4.6], "log10_prefactor": 16.6}, {"step": "C* + F* → CF*", "times": "3", "rev-vdW-DF2": [-0.44, 1.05, 1.6, 3.5, 4.9], "r²SCAN+rVV10": [-0.21, 1.28, -0.8, 1.5, 3.2], "optB88-vdW": [-0.41, 1.06, 1.5, 3.4, 4.8], "RPBE": [-0.61, 0.95, 2.6, 4.4, 5.6], "bonds_at_the_saddle": "C–F 1.92 Å", "log10_prefactor": 12.8}, {"step": "F* + H* → HF*", "rev-vdW-DF2": [0.21, 0.78, 6.0, 7.4, 8.3], "r²SCAN+rVV10": [0.47, 0.97, 3.9, 5.6, 6.9], "optB88-vdW": [0.2, 0.79, 5.9, 7.3, 8.3], "RPBE": [-0.13, 0.68, 7.0, 8.2, 9.0], "bonds_at_the_saddle": "F–H 1.39 Å", "log10_prefactor": 14.2}, {"step": "HF* → HF(g)", "rev-vdW-DF2": [0.19, 0.19, 11.6, 11.8, 12.0], "r²SCAN+rVV10": [0.25, 0.25, 11.0, 11.3, 11.5], "optB88-vdW": [0.21, 0.21, 11.4, 11.6, 11.8], "RPBE": [0.05, 0.05, 13.0, 13.0, 13.0], "log10_prefactor": 13.5}, {"step": "Rh* → Rh(s)", "reaction_energy_eV": {"rev-vdW-DF2": -1.55, "r²SCAN+rVV10": -1.62, "optB88-vdW": -1.47, "RPBE": -1.36}}]}, {"dose": "CH3OH", "sum": "2 CH3OH(g) + 5 CF* → 3/2 C2H2(g) + 2 CO(g) + 5 HF(g) + 2 C*", "steps": [{"step": "CH3OH(g) → CH3OH*", "times": "2", "rev-vdW-DF2": [0.0, 5.2, 5.1, 5.1], "r²SCAN+rVV10": [-0.82, 0.0, 5.2, 5.1, 5.1], "optB88-vdW": [-0.7, 0.0, 5.2, 5.1, 5.1], "RPBE": [-0.03, 0.0, 1.8, 2.0, 2.2]}, {"step": "CH3OH* → CH2OH* + H*", "times": "2", "rev-vdW-DF2": [-0.13, 0.68, 6.4, 7.4, 8.1], "r²SCAN+rVV10": [-0.22, 0.65, 6.8, 7.7, 8.4], "optB88-vdW": [-0.04, 0.79, 5.2, 6.4, 7.3], "RPBE": [0.12, 0.89, 4.1, 5.5, 6.5], "bonds_at_the_saddle": "C–H 1.47 Å", "log10_prefactor": 13.4}, {"step": "CH2OH* → CHOH* + H*", "times": "2", "rev-vdW-DF2": [-0.22, 0.37, 10.1, 10.6, 10.9], "r²SCAN+rVV10": [-0.23, 0.31, 10.7, 11.1, 11.4], "optB88-vdW": [-0.12, 0.48, 9.0, 9.6, 10.1], "RPBE": [-0.21, 0.48, 8.9, 9.6, 10.1], "bonds_at_the_saddle": "C–H 1.53 Å", "log10_prefactor": 13.8}, {"step": "CHOH* → COH* + H*", "times": "2", "rev-vdW-DF2": [-0.88, 0.03, 13.0, 13.0, 13.0], "r²SCAN+rVV10": [-1.01, 0.0, 13.0, 13.1, 13.1], "optB88-vdW": [-0.78, 0.11, 12.2, 12.3, 12.3], "RPBE": [-0.8, 0.07, 12.6, 12.6, 12.7], "bonds_at_the_saddle": "C–H 1.32 Å", "log10_prefactor": 13.3}, {"step": "COH* → CO* + H*", "times": "2", "rev-vdW-DF2": [-0.71, 0.99, 3.8, 5.3, 6.4], "r²SCAN+rVV10": [-0.77, 1.05, 3.1, 4.8, 6.0], "optB88-vdW": [-0.72, 1.02, 3.5, 5.1, 6.2], "RPBE": [-0.72, 1.05, 3.1, 4.8, 6.0], "bonds_at_the_saddle": "O–H 1.34 Å", "log10_prefactor": 14.0}, {"step": "CF* → C* + F*", "times": "5", "rev-vdW-DF2": [0.44, 1.49, -2.4, 0.3, 2.2], "r²SCAN+rVV10": [0.21, 1.49, -2.4, 0.3, 2.2], "optB88-vdW": [0.41, 1.47, -2.2, 0.5, 2.4], "RPBE": [0.61, 1.56, -3.2, -0.3, 1.7], "bonds_at_the_saddle": "C–F 1.92 Å", "log10_prefactor": 13.4}, {"step": "CO* → CO(g)", "times": "2", "values": "as above"}, {"step": "2 C* → C2*", "times": "3/2", "rev-vdW-DF2": [0.73, 1.74, -5.2, -2.0, 0.2], "r²SCAN+rVV10": [0.9, 1.87, -6.6, -3.1, -0.7], "optB88-vdW": [0.69, 1.71, -4.9, -1.7, 0.5], "RPBE": [0.64, 1.68, -4.6, -1.5, 0.7], "bonds_at_the_saddle": "C–C 2.29 Å", "log10_prefactor": 13.3}, {"step": "C2* + H* → CHC*", "times": "3/2", "rev-vdW-DF2": [-0.56, 0.76, 5.5, 6.9, 7.9], "r²SCAN+rVV10": [-0.49, 0.82, 4.8, 6.4, 7.4], "optB88-vdW": [-0.6, 0.76, 5.5, 6.9, 7.9], "RPBE": [-0.59, 0.76, 5.5, 6.9, 7.9], "bonds_at_the_saddle": "C–H 1.63 Å", "log10_prefactor": 13.6}, {"step": "CHC* + H* → C2H2*", "times": "3/2", "rev-vdW-DF2": [-0.27, 0.7, 6.0, 7.3, 8.3], "r²SCAN+rVV10": [-0.17, 0.75, 5.4, 6.8, 7.8], "optB88-vdW": [-0.4, 0.7, 6.0, 7.3, 8.3], "RPBE": [-0.39, 0.7, 6.0, 7.3, 8.2], "bonds_at_the_saddle": "C–H 1.61 Å", "log10_prefactor": 13.5}, {"step": "C2H2* → C2H2(g)", "times": "3/2", "rev-vdW-DF2": [2.86, 2.86, -13.0, -7.8, -4.2], "r²SCAN+rVV10": [3.15, 3.15, -16.1, -10.4, -6.4], "optB88-vdW": [2.71, 2.71, -11.5, -6.6, -3.1], "RPBE": [2.1, 2.1, -5.0, -1.2, 1.5], "log10_prefactor": 17.3}, {"step": "F* + H* → HF*", "times": "5", "values": "as above"}, {"step": "HF* → HF(g)", "times": "5", "values": "as above"}]}]}, "competing_reactions": {"fastest_steps_of_each_reactant_and_ligand": {"Rh(hfac)(CO)2*": [{"step": "Rh(hfac)(CO)2* → Rh(hfac)(CO)* + CO*", "values": "as above"}, {"step": "Rh(hfac)(CO)2* → Rh(CO)2* + hfac*", "rev-vdW-DF2": [0.13, 0.87, 3.9, 5.5, 6.6], "r²SCAN+rVV10": [0.09, 0.89, 3.7, 5.3, 6.4], "optB88-vdW": [0.23, 0.9, 3.6, 5.2, 6.4], "RPBE": [0.11, 0.88, 3.8, 5.4, 6.5], "bonds_at_the_saddle": "Rh–O 2.37 Å", "log10_prefactor": 13.1}, {"step": "Rh(hfac)(CO)2* → Rh(CF3C(O)CC(CF3)O)(CO)2* + H*", "rev-vdW-DF2": [0.29, 1.36, 0.4, 2.7, 4.3], "r²SCAN+rVV10": [0.29, 1.48, -0.8, 1.7, 3.5], "optB88-vdW": [0.41, 1.49, -0.9, 1.6, 3.4], "RPBE": [0.26, 1.28, 1.3, 3.4, 5.0], "bonds_at_the_saddle": "C–H 1.58 Å", "log10_prefactor": 14.7}, {"step": "Rh(hfac)(CO)2* → Rh(hfac)(CO)2(g)", "rev-vdW-DF2": [3.38, 3.38, -16.6, -10.3, -5.9], "r²SCAN+rVV10": [4.25, 4.25, -25.9, -17.9, -12.4], "optB88-vdW": [3.41, 3.41, -16.9, -10.5, -6.1], "RPBE": [0.41, 0.41, 13.0, 13.1, 13.1], "log10_prefactor": 19.5}], "CH3OH*": [{"step": "hfac* + CH3OH* → Hhfac* + CH3O*", "note": "Its lowest proposed path had no saddle. Any further barrier is the height of a pose on that path over the lowest one.", "rev-vdW-DF2": [-0.13, 0.11, 11.4, 11.5, 11.6], "r²SCAN+rVV10": [-0.16, 0.11, 11.5, 11.6, 11.7], "optB88-vdW": [-0.1, 0.13, 11.2, 11.4, 11.6], "RPBE": [0.05, 0.35, 8.9, 9.4, 9.9], "log10_prefactor": 12.5}, {"step": "CH3OH* → CH3OH(g)", "rev-vdW-DF2": [9.6, 10.7, 11.4], "r²SCAN+rVV10": [0.82, 0.82, 7.9, 9.2, 10.1], "optB88-vdW": [0.7, 0.7, 9.2, 10.3, 11.1], "RPBE": [0.03, 0.03, 13.0, 13.1, 13.1], "log10_prefactor": 16.5}, {"step": "CH3OH* → CH2OH* + H*", "values": "as above"}], "CO*": [{"step": "CO* → CO(g)", "values": "as above"}, {"step": "CO* → C* + O*", "rev-vdW-DF2": [0.96, 2.8, -16.9, -11.8, -8.2], "r²SCAN+rVV10": [0.79, 2.83, -17.2, -12.1, -8.4], "optB88-vdW": [1.0, 2.84, -17.4, -12.2, -8.5], "RPBE": [1.24, 3.04, -19.5, -13.9, -10.0], "bonds_at_the_saddle": "C–O 1.86 Å", "log10_prefactor": 12.8}], "hfac*": [{"step": "hfac* + CH3OH* → Hhfac* + CH3O*", "values": "as above"}, {"step": "hfac* → CHC(CF3)O* + CF3CO*", "rev-vdW-DF2": [-0.02, 0.72, 6.4, 7.7, 8.6], "r²SCAN+rVV10": [-0.02, 0.78, 5.7, 7.1, 8.1], "optB88-vdW": [0.06, 0.77, 5.8, 7.2, 8.2], "RPBE": [-0.26, 0.6, 7.7, 8.8, 9.5], "bonds_at_the_saddle": "C–C 1.93 Å", "log10_prefactor": 14.0}, {"step": "hfac* → CF3C(O)CC(CF3)O* + H*", "values": "as above"}]}, "the_precursor_alone": {"about": "One dose and purge of the precursor on the clean face at 400 °C, in rev-vdW-DF2's simulation.", "gases_given_off_less_taken_up_per_nm2": {"CO(g)": 10, "Rh(hfac)(CO)2(g)": -3.1, "CF3CHO(g)": 2.0, "HF(g)": 0.38, "H2(g)": 0.37}, "left_on_each_nm2": {"CF*": 5.8, "F*": 2.0, "CF3*": 1.5}, "one_of_its_routes": "Rh(hfac)(CO)2(g) → Rh(s) + CF3CHO(g) + 1/2 CF3* + 3 CO(g) + 3/2 CF*", "steps": [{"step": "Rh(hfac)(CO)2(g) → Rh(hfac)(CO)2*", "values": "as above"}, {"step": "Rh(hfac)(CO)2* → Rh(hfac)(CO)* + CO*", "values": "as above"}, {"step": "Rh(hfac)(CO)* → Rh(CO)* + hfac*", "rev-vdW-DF2": [0.21, 5.8, 7.0, 7.9], "r²SCAN+rVV10": [0.14, 0.6, 6.5, 7.6, 8.3], "optB88-vdW": [0.28, 0.72, 5.1, 6.4, 7.4], "RPBE": [0.25, 0.81, 4.2, 5.7, 6.7], "bonds_at_the_saddle": "Rh–O 2.77 Å", "log10_prefactor": 12.8}, {"step": "hfac* → CF3C(O)CC(CF3)O* + H*", "values": "as above"}, {"step": "CF3C(O)CC(CF3)O* → CC(CF3)O* + CF3CO*", "values": "as above"}, {"step": "CC(CF3)O* → CF3CO* + C*", "values": "as above"}, {"step": "CF3CO* + H* → CF3CHO*", "rev-vdW-DF2": [0.45, 0.7, 4.9, 6.3, 7.2], "r²SCAN+rVV10": [0.49, 0.74, 4.5, 5.9, 6.9], "optB88-vdW": [0.36, 0.69, 5.0, 6.3, 7.3], "RPBE": [0.43, 0.67, 5.2, 6.5, 7.4], "bonds_at_the_saddle": "C–H 1.38 Å", "log10_prefactor": 12.4}, {"step": "CF3CHO* → CF3CHO(g)", "rev-vdW-DF2": [1.24, 1.24, 5.6, 7.7, 9.2], "r²SCAN+rVV10": [1.63, 1.63, 1.5, 4.4, 6.4], "optB88-vdW": [1.29, 1.29, 5.1, 7.4, 8.9], "RPBE": [0.15, 0.15, 13.0, 13.1, 13.1], "log10_prefactor": 18.7}, {"step": "CF3CO* → CF3* + CO*", "values": "as above"}, {"step": "CF3* → CF2* + F*", "times": "1/2", "values": "as above"}, {"step": "Rh(CO)* → Rh* + CO*", "rev-vdW-DF2": [0.14, 0.35, 9.2, 9.9, 10.3], "r²SCAN+rVV10": [0.17, 0.31, 9.6, 10.2, 10.6], "optB88-vdW": [0.18, 0.34, 9.3, 9.9, 10.4], "RPBE": [0.25, 0.42, 8.5, 9.3, 9.8], "bonds_at_the_saddle": "Rh–C 2.54 Å", "log10_prefactor": 12.9}, {"step": "CF2* → CF* + F*", "times": "1/2", "values": "as above"}, {"step": "CO* → CO(g)", "times": "3", "values": "as above"}, {"step": "C* + F* → CF*", "values": "as above"}, {"step": "Rh* → Rh(s)", "values": "as above"}]}, "by_thermodynamics": {"about": "Each reactant's most favourable overall reaction by itself or with the film, whatever its rate, among the calculated solids and this network's gases, by rev-vdW-DF2's free energy at 300 °C.", "Rh(hfac)(CO)2": {"reaction": "Rh(hfac)(CO)2(g) → RhF3(s) + 4 C(s) + CHF3(g) + 2 CO2(g)", "electronic energy, and free energy at 200, 300 and 400 °C with each gas at 1 bar, in eV": {"rev-vdW-DF2": [-2.44, -3.49, -3.69, -3.89], "r²SCAN+rVV10": [-2.92, -3.97, -4.17, -4.37], "optB88-vdW": [-2.77, -3.82, -4.02, -4.22], "RPBE": [-1.55, -2.6, -2.8, -3.0]}, "agreement": "The functionals agree on the sign at 300 °C, where they differ by up to 1.37 eV, or 37% of its mean size."}, "CH3OH": {"reaction": "CH3OH(g) → 1/4 CO2(g) + 3/4 CH4(g) + 1/2 H2O(g)", "electronic energy, and free energy at 200, 300 and 400 °C with each gas at 1 bar, in eV": {"rev-vdW-DF2": [-0.68, -0.99, -1.04, -1.09], "r²SCAN+rVV10": [-0.7, -1.01, -1.06, -1.11], "optB88-vdW": [-0.68, -0.99, -1.04, -1.1], "RPBE": [-0.78, -1.09, -1.15, -1.2]}, "agreement": "The functionals agree on the sign at 300 °C, where they differ by up to 0.11 eV, or 10% of its mean size."}}, "decomposition_in_the_gas": {"method": "Single points in Gaussian bases in our DFT code, on PBE0-D3(BJ) structures, for the single steps that a search with the learned potential OrbMol-v2 found likeliest. Saddles have transition-state theory's rates, and bonds that break without one a ceiling, from rejoining at every collision. The rates are for 10 Pa of the vapour in 100 Pa of N2, and are forward ones alone, so less is lost where the products rejoin. Surfaces, chains and routes of several steps aren't counted, and can be far faster. Against 5 measured rates of silanes' and aluminium alkyls' eliminations at high pressure, the rates were off by a mean factor of 18.1 in ωB97M-V, 19.8 in PBE0-D3(BJ) and 86.0 in r²SCAN-D4. As free-energy barriers, in ωB97M-V, 8 differences between them of over 0.2 eV (0.68 on average) were 29% off, and 100% had the right sign. So ωB97M-V missed our pass mark (tenfold, with differences under 50% off and 85% right in sign). No transition metal's rate was checked, nor the slowing at low pressure. These rates aren't in the simulation.", "Rh(hfac)(CO)2": {"fastest_at_400_°C": "Rh(hfac)(CO)2 → Rh(hfac)(CO) + CO", "log10 of a ceiling on the calculated channels' forward rate per second at 200, 300 and 400 °C": {"ωB97M-V": [-3.6, 0.2, 2.9], "PBE0-D3(BJ)": [-6.6, -2.2, 0.8], "r²SCAN-D4": [-8.3, -3.6, -0.4], "ωB97M(2)": [-6.4, -2.1, 1.0], "CCSD(T)": [-5.9, -1.6, 1.3]}}, "CH3OH": {"fastest_at_400_°C": "CH3OH → CH3 + OH", "log10 of a ceiling on the calculated channels' forward rate per second at 200, 300 and 400 °C": {"ωB97M-V": [-27.2, -20.1, -15.0], "PBE0-D3(BJ)": [-26.3, -19.3, -14.4], "r²SCAN-D4": [-24.5, -17.9, -13.2], "ωB97M(2)": [-27.5, -20.3, -15.2], "CCSD(T)": [-26.8, -19.7, -14.8]}}}}, "simulated_growth": {"about": "Simulated every 25 °C. Growth is the metal's atoms a nm² in the last cycle, and counts from 0.15. It's unlimited, as in chemical vapour deposition, if it's over 30 or if a dose of the precursor by itself still deposits over a quarter as much after 200 to 1,900 s of it, on the shared steps, which lack any traps or routes that this cycle's add. That deposit may then still be changing, by tenfold or more. What one reactant deposits otherwise is named at about that share, and etching is a net loss of the metal. Such rates assume an endless supply of gas. Self-limited growth needn't be saturated, since the cycle may clear the residues that stop a reactant by itself. A window is where growth is self-limited, the metal's share of the deposit is within 9 at.% of the film's, the precursor doesn't go on depositing with its residues, and no foreign solid is named. One is named only if it's favoured at the end of every dose (in unlimited growth, of the precursor's), among the elements and the incomplete set of compounds, nearly all binary, that were calculated. The face also has to hold over one atom a nm² of each of its foreign elements, even if only in whole ligands, so a solid may be favoured within a window too. Of several, the one that gains most for each of its atoms is named, though another may be more stable. All four functionals put every checked deposition from a halide, a carbonyl or RuO4 too far uphill, by about half of its enthalpy's mean size, so a lack of growth, or etching, may be false even where they agree.", "doubt": "The precursor's carbon has no sink in the model's main runs, so any that stays shuts the face, and limits the growth by assumption. A lack of deposition by the precursor alone, or a window's upper end, is therefore no sign that it's stable. In the other limit, if its carbon can also become graphite with no barrier, which may be too easy, the precursor alone still stops up to 650 °C in rev-vdW-DF2. Other residues, or fragments that don't reach bare C, can still shut the face, so that is no sign of stability either.", "rev-vdW-DF2": {"outcomes": {"50 to 250 °C": "no growth of Rh, with solid C favoured", "275 to 300 °C": "no growth of Rh", "325 to 525 °C": "no growth of Rh, with solid C favoured", "550 to 650 °C": "self-limited growth, with solid C favoured"}, "°C": [100, 150, 200, 250, 300, 350, 400], "Rh in a cycle": [0, 0, 0, 0, 0.011, 0, 0], "Rh from the precursor alone, with no sink for its carbon": [0, 0, 0, 0, 0, 0, 0], "Rh from the precursor alone, if its residues can form solids, and its carbon graphite, with no barrier": [0, 0, 0, 0, 0, 0, 0], "still_changing_in_the_last_cycle": "325 °C", "C left in broken ligands by its first dose": [6.3, 7.3, 10, 12, 7.9, 7.4, 7.3], "at_400_°C_where_the_cycles_give_no_growth": {"left_on_each_nm2": {"CF*": 10}, "most_limiting_step": "CH3OH* → CH2OH* + H*, in the dose and purge of CH3OH. Its barrier on the bare face is 0.68 eV. Made ten times faster both ways, it raises the growth a few cycles later from 0.0016 to 0.0064, the most of 24 tried that pile up no residue. Over the last 20 of 200 more cycles the mean growth is 0.0066 with that haste, and 0.0015 without."}}, "r²SCAN+rVV10": {"outcomes": {"50 to 525 °C": "no growth of Rh, with solid C favoured", "550 to 650 °C": "self-limited growth, with solid C favoured"}, "°C": [100, 150, 200, 250, 300, 350, 400], "Rh in a cycle": [0, 0.014, 0, 0.013, 0, 0.031, 0.028], "Rh from the precursor alone, with no sink for its carbon": [0.015, 0.0063, 0, 0, 0, 0, 0], "Rh from the precursor alone, if its residues can form solids, and its carbon graphite, with no barrier": [0.026, 0.0074, 0, 0, 0, 0, 0], "still_changing_in_the_last_cycle": "400 °C", "C left in broken ligands by its first dose": [6.9, 7.1, 8.1, 12, 12, 7.8, 7.6], "at_400_°C_where_the_cycles_give_no_growth": {"left_on_each_nm2": {"CF*": 9.3, "C2*": 0.4, "C*": 0.21}, "most_limiting_step": "CH3OH* → CH2OH* + H*, in the dose and purge of CH3OH. Its barrier on the bare face is 0.65 eV. Made ten times faster both ways, it raises the growth a few cycles later from 0.025 to 0.06, the most of 27 tried that pile up no residue. Over the last 20 of 200 more cycles the mean growth is 0.026 with that haste, and 0.0037 without."}}, "optB88-vdW": {"outcomes": {"50 to 175 °C": "no growth of Rh, with solid C favoured", "200 to 325 °C": "no growth of Rh, with solid RhF3 favoured", "350 to 525 °C": "no growth of Rh, with solid C favoured", "550 to 650 °C": "self-limited growth, with solid C favoured"}, "°C": [100, 150, 200, 250, 300, 350, 400], "Rh in a cycle": [0.0059, 0, 0, 0, 0, 0, 0], "Rh from the precursor alone, with no sink for its carbon": [0, 0, 0, 0, 0, 0, 0], "Rh from the precursor alone, if its residues can form solids, and its carbon graphite, with no barrier": [0.0059, 0, 0, 0, 0, 0, 0], "still_changing_in_the_last_cycle": "350 °C", "C left in broken ligands by its first dose": [6.5, 8.0, 11, 11, 7.4, 7.2, 7.1], "at_400_°C_where_the_cycles_give_no_growth": {"left_on_each_nm2": {"CF*": 10}, "most_limiting_step": "CH3OH* → CH3O* + H*, in the dose and purge of CH3OH. Its barrier on the bare face is 0.85 eV. Made ten times faster both ways, it raises the growth a few cycles later from 0.0016 to 0.0086, the most of 27 tried that pile up no residue. Over the last 20 of 200 more cycles the mean growth is 0.0088 with that haste, and 0.0016 without."}}, "RPBE": {"outcomes": {"50 to 125 °C": "no growth of Rh, with solid C favoured", "150 to 400 °C": "no growth of Rh", "425 to 650 °C": "no growth of Rh, with solid C favoured"}, "°C": [100, 150, 200, 250, 300, 350, 400], "Rh in a cycle": [0, 0, 0, 0, 0, 0, 0.0057], "Rh from the precursor alone, with no sink for its carbon": [0, 0, 0, 0, 0, 0, 0], "Rh from the precursor alone, if its residues can form solids, and its carbon graphite, with no barrier": [0, 0, 0, 0, 0, 0, 0], "C left in broken ligands by its first dose": [0.51, 0.56, 0.65, 1.6, 1.7, 1.5, 1.4], "at_400_°C_where_the_cycles_give_no_growth": {"left_on_each_nm2": {"CF*": 4.9, "F*": 0.92}, "most_limiting_step": "The face is still slowly filling with C and F, of which the doses remove less than they bring."}}, "rev-vdW-DF2, if every adsorbate crowds every other": {"50 to 200 °C": "no growth of Rh, with solid C favoured", "225 to 375 °C": "no growth of Rh, with solid RhF3 favoured", "400 to 450 °C": "no growth of Rh", "475 to 650 °C": "no growth of Rh, with solid C favoured"}}, "one_simulated_cycle": {"about": "Cycle 36 of rev-vdW-DF2's simulation at 550 °C, on each nm². Only the largest amounts are given.", "doses": [{"dose": "Rh(hfac)(CO)2", "gases_given_off_less_taken_up": {"CO(g)": 0.59, "Rh(hfac)(CO)2(g)": -0.15, "H2(g)": 0.052, "HF(g)": 0.023, "CF3CHO(g)": 0.015}, "left_after_its_purge": {"CF*": 8.2, "C2*": 0.92, "C*": 0.34}}, {"dose": "CH3OH", "gases_given_off_less_taken_up": {"H2(g)": 3.8, "CH3OH(g)": -2.6, "CO(g)": 1.8, "HF(g)": 0.84, "HCHO(g)": 0.82, "C2H2(g)": 0.22}, "left_after_its_purge": {"CF*": 7.3, "C2*": 0.89, "C*": 0.81}}]}, "simulated_window_up_to_400_°C": {"rev-vdW-DF2": "none", "r²SCAN+rVV10": "none", "optB88-vdW": "none", "RPBE": "none", "agreement": "No functional has one.", "rev-vdW-DF2, if every adsorbate crowds every other": "none"}}